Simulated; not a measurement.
{"formula": "NdPtSb", "space_group": "P6_3mc", "property": "orbital make-up of the electronic states", "method": {"name": "r²SCAN, with Löwdin's projections of the states", "program": "our DFT code", "known_error": "In our tests on 61 crystals, our DFT code and VASP agreed within 0.05 eV on a centre and 1 point on a share nine times in ten, but another choice of orbitals often changes a share by 10 to 60% of itself, and typically moves a centre by 0.1 eV, or by 0.3 for an early metal's d and 0.7 for a metal's p."}, "notes": ["Our DFT code projects the states on free atoms' orbitals, made orthogonal by Löwdin's method, and our own script averages over energy, so counts and shares are approximate.", "A shell's centre is the mean energy of the middle 80% of its filled states, over all its element's atoms, and its marks are the means around their 10% and 90% points. Its count includes its share of the bonds, so a formally empty shell has one too.", "Energies are from the Fermi level, and states are counted down to −12 eV, or −17 for Nd 5d, Sb 5s and Sb 5p. A shell may have gaps between its marks, so its centre is a mean and needn't be a level. Weight in a distant band can pull a mark far out, and the centre too.", "Densities of states are of both spins, and are converged to about 5%, except beside narrow peaks and in dips. Those at the Fermi level are averaged over about 0.1 eV, so beside a steep edge they take in its tail.", "The rest of the states lies in shells that aren't named, such as most elements' outer s, or in no orbital, as between the atoms. Most metals' empty p shells aren't projected on, so their neighbours' counts and shares take in part of that weight.", "The d shell of Nd is wide enough to take in part of the neighbours' states, so its weight in the filled states and at the Fermi level can be too high.", "These states are calculated without spin–orbit coupling, which would split Pt 5d and Sb 5p.", "The remaining notes are on the crystal's structure and ground state.", "A real form can lie above another if it is made at high pressure or temperature. DFT can also misrank two forms, as r²SCAN puts rutile above anatase, and hcp Co above bcc.", "Nd is calculated as trivalent, with its 4f electrons held in the core, so their moment and levels are left out. Its PAW file is pslibrary's, regenerated with an added f projector that was set by agreement with VASP.", "The ground state's values with spin–orbit coupling are our DFT code's without it, plus the changes that VASP finds in r²SCAN, since our DFT code can't add it with our PAW files that hold 4f electrons in the core."], "structure": {"cell": {"a": 4.536, "c": 8.215}, "sites": [["Nd", "2a", 0, 0, 0], ["Pt", "2b", "1/3", "2/3", 0.2115], ["Sb", "2b", "1/3", "2/3", 0.7597]], "relaxed_in": "r²SCAN", "starting_structure": "a calculated one from the Materials Project"}, "values": {"filled_shells": {"Nd 5d": {"electrons_per_atom": 2.1, "centre_eV": -3.0, "lower_mark_eV": null, "upper_mark_eV": -0.9}, "Pt 5d": {"electrons_per_atom": 9.1, "centre_eV": -3.61, "lower_mark_eV": -5.1, "upper_mark_eV": -1.9}, "Sb 5s": {"electrons_per_atom": 1.5, "centre_eV": -10.39, "lower_mark_eV": -11.0, "upper_mark_eV": -6.1}, "Sb 5p": {"electrons_per_atom": 3.6, "centre_eV": -3.59, "lower_mark_eV": -5.9, "upper_mark_eV": -1.1}}, "states_at_the_fermi_level_per_eV_per_atom": 0.25, "mean_states_per_eV_per_atom_in_ranges_from_the_fermi_level": {"−1.5 to 0 eV": 0.5, "−0.3 to 0 eV": 0.14, "0 to 0.3 eV": 0.5, "0 to 1.5 eV": 0.45}, "shares_at_the_fermi_level_percent": {"Nd 5d": 59, "Sb 5p": 13, "Pt 5d": 11, "Sb 5s": 1, "the rest": 15}, "states_at_the_fermi_level_per_eV_per_atom_of_its_element": {"Nd 5d": 0.44, "Pt 5d": 0.082, "Sb 5s": 0.011, "Sb 5p": 0.097}}, "ground_state": {"method": "r²SCAN", "program": "our DFT code", "energy_above_hull_meV_per_atom": 38, "magnetic_order_without_4f_moments": "none"}, "notes_on_the_results": {"notes": ["Part of Nd 5d lies far down, among the s bands, which pull its lower mark down to −7.6 eV, so that isn't given as a value.", "Within 1.5 eV of the Fermi level the density of states, per eV and atom and averaged over about 0.1 eV, is highest (1.22) at −1.20 eV. It stays above half of that from −1.58 to −0.93 eV, which reaches beyond those 1.5 eV. Within 1.5 eV of the Fermi level it is lowest (0.097) at −0.30 eV.", "The remaining notes are on the crystal's structure and ground state.", "The crystal lies 38 meV per atom above another structure of this formula, one built by analogy with a form of GdPtSb, in space group F-43m."]}, "run_times": {"this_property": ["Our DFT code, r²SCAN single point with density of states (6 atoms, 405 k-points, 2,312-point k-mesh for the density of states): 54 s on 4 vCPUs (AMD EPYC)."]}}